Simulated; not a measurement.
{"formula": "GaSiPS", "space_group": "P3m1", "property": "piezoelectric response", "method": {"name": "r²SCAN+rVV10, from the Berry phases and stresses of strained cells, the Born charges and the vibrations at Γ, at 0 K, with the response to a field in r²SCAN", "program": "dft", "known_error": "In our tests of r²SCAN on three crystals like wurtzite, d₃₃ was 2 to 20% from the measured one, and a soft crystal's coefficients, or those whose electrons' and atoms' parts largely cancel, can be much further off."}, "notes": ["The coefficients are the independent ones of one domain, in Voigt's notation, with x along a and y in the plane of a and b. e is for a held strain, and d for a free crystal. Both change sign in the inverted crystal.", "The remaining notes are on the crystal's structure and ground state.", "The gap in r²SCAN+rVV10 is typically 20 to 30% too narrow, by our tests."], "caution": "Some of these results are doubtful; see the notes after them.", "values": {"largest_longitudinal_e_C_per_m2": 0.04, "largest_longitudinal_d_pC_per_N": 2.0, "largest_shear_d_pC_per_N": 4.7, "size_of_hydrostatic_d_pC_per_N": 0.3, "largest_longitudinal_g_mV_m_per_N": 27.1, "largest_thickness_coupling_k2_percent": 0.0, "largest_shear_thickness_coupling_k2_percent": 0.2, "largest_clamped_film_e31f_C_per_m2": 0.04, "largest_harvesting_figure_GPa": 0.02, "e_C_per_m2": {"e15": 0.04, "e22": -0.01, "e31": 0.02, "e33": 0.01}, "d_pC_per_N": {"d15": 4.7, "d22": -0.3, "d31": 0.1, "d33": 0.2}, "elastic_constants_GPa": {"C11": 152, "C12": 33.0, "C13": 11.5, "C33": 28.1, "C44": 8.3, "C14": -4.8}}, "structure": {"cell": {"a": 3.557, "c": 7.755}, "sites": [["Ga", "1a", 0, 0, 0], ["Si", "1a", 0, 0, 0.3084], ["P", "1b", "1/3", "2/3", 0.4357], ["S", "1c", "2/3", "1/3", 0.8618]], "relaxed_in": "r²SCAN+rVV10", "starting_structure": "a calculated one from the Alexandria database"}, "ground_state": {"method": "r²SCAN+rVV10", "program": "dft", "energy_above_hull_meV_per_atom": 86, "magnetic_order": "none"}, "notes_on_the_results": {"notes": ["The longitudinal e is largest in size along (x, y, z) = (0.00, −0.84, 0.54), at +0.04 C/m². Of that, +0.14 comes from the electrons with the atoms held, and −0.10 from the atoms' shifts, to which the vibration at 299 cm⁻¹ (70% S and 30% Ga, by kinetic energy) gives −0.21.", "A plate's most nearly longitudinal thickness vibration has a coupling k² of under 0.1%, however the plate is cut. A shear thickness vibration's k² is up to 0.2%, with the normal along a. Its motion is along (x, y, z) = (0.00, 0.09, 1.00), with an e of 0.04 C/m² in size and a stiffness at zero field of 7.9 GPa. The static permittivity along that normal is 10.0.", "In a film that its substrate holds in the plane, the transverse coefficient e₃₁,f, which is the charge on its faces for a stretch in the plane, is up to 0.04 C/m² in size, with the film's normal along (x, y, z) = (0.00, −0.99, 0.11). The harvesting figure e₃₁,f²/ε is under 0.1 GPa.", "In size, the largest longitudinal d is 2.0 pC/N, along (x, y, z) = (0.00, −0.83, 0.56). The largest voltage coefficient g of a plate with electrodes on its faces, which is d over the free crystal's permittivity, both along its normal, is 27.1 mV m/N, along (x, y, z) = (0.00, −0.77, 0.64). The largest shear coefficient of any cut is 4.7 pC/N in size, with the field along a, and the shear in a plane that contains the field. The hydrostatic coefficient, which is the polarisation that an equal pressure on all sides gives, is 0.3 pC/N in size. For a field along the polar axis, in whichever sense gives the larger result, the least of the three principal strain coefficients is 0.1 pC/N. That is no further from zero than its error of 0.8 pC/N, so its sign isn't settled.", "No total e here reaches 0.1 C/m², and two programs' values can differ by 0.02 C/m², so e and the figures that follow from it are rough."]}, "run_times": {"this_property": ["r²SCAN+rVV10 finite-difference Γ-point phonons with their ground state (4 atoms, 243 k-points): 22 s on 16 vCPUs (Intel Xeon).", "r²SCAN DFPT permittivity and Born charges with their ground state (4 atoms, 243 k-points, further k-points of its own for the field's response): 37 s on 4 vCPUs (Intel Xeon).", "r²SCAN+rVV10 single point with Berry-phase polarisation, 5 runs (4 atoms, 196 k-points): 8 to 13 s each on 4 vCPUs (Intel Xeon), summing to 50 s.", "Together these used 12 vCPU-minutes."]}}